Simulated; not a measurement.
{"formula": "AgVF6", "space_group": "P4_2/mcm", "property": "surface energy and band edges", "of": {"face": "(1 0 1)", "termination": "half a plane of AgF2, with F at 0.36 Å, F at 0.89 Å, V at 1.10 Å, F at 1.31 Å, F at 1.84 Å, AgF2 at 2.16 Å and F at 2.48 Å beneath it as cut"}, "method": {"name": "r²SCAN on a slab", "program": "dft"}, "notes": ["The cut leaves half of one plane on each side, and a face that ends in a whole plane can have very different values.", "The slab is bare and stoichiometric. A learned potential (PET-OMat) chose its cut and starting positions, from which r²SCAN relaxed it, with its middle held.", "The remaining notes are on the crystal's structure and ground state.", "r²SCAN puts Cu's and Ag's filled d levels too high, so such a compound's gap is typically 1 to 2 eV too narrow, and can close."], "caution": "Some of these results are doubtful; see the notes after them.", "structure": {"cell": {"a": 4.79, "c": 9.139}, "sites": [["Ag", "2b", 0, 0, 0.25], ["V", "2c", 0.5, 0.5, 0], ["F", "4i", 0.236, 0.236, 0], ["F", "8o", 0.3128, 0.3128, 0.3624]], "relaxed_in": "r²SCAN", "starting_structure": "a guess, made by putting other elements into another crystal's structure, and relaxing or resizing it with learned potentials", "slab": {"atoms": 160, "thickness_A": 21.2, "surface_cell": {"a": 9.58, "b": 10.32, "gamma": 90.0}}}, "values": {"surface_energy_J_per_m2": null, "ionisation_energy_eV": null, "electron_affinity_eV": null}, "ground_state": {"method": "r²SCAN", "program": "dft", "energy_above_hull_meV_per_atom": 7, "magnetic_order": "none"}, "notes_on_the_results": {"notes": ["More than 3.5 Å below the face, neighbouring atoms move 0.7 Å against each other as the slab relaxes, so it may no longer be a piece of this crystal. So its figures are unreliable, and none is given as a value.", "The cut breaks 4.0 Ag–F (2.35 Å) and 4.0 V–F (1.79 Å) bonds per nm², besides 8.1 Ag–F (2.79 Å) contacts, for the two new faces together.", "The remaining notes are on the crystal's structure and ground state.", "The crystal lies 7 meV per atom above another structure of this formula, one from Alexandria in space group R-3."], "on_the_method": {"known_error": "None applies, since it gives no value."}}, "run_times": {"this_property": ["The learned potential PET-OMat, first guess at the structure, which DFT may not use (16 atoms): 12 s on 4 vCPUs (AMD EPYC).", "The learned potential PET-OMat, screening and relaxations of candidate slabs, 3 runs (at most 128 atoms): from 3.6 min (1 face) to 11 min (13 faces) on 16 vCPUs, summing to 21 min.", "r²SCAN relaxation in a fixed cell, 5 runs (cell with vacuum): from 61 s (64 atoms, 8 k-points, 9 steps) to 8.3 min (160 atoms, 4 k-points, 13 steps) on 16 vCPUs, summing to 14 min.", "r²SCAN single point, 5 runs (cell with vacuum): from 24 s (64 atoms, 15 k-points) to 1.7 min (160 atoms, 6 k-points) on 16 vCPUs (Intel Xeon), summing to 6.1 min.", "r²SCAN single point, 4 runs: from 13 s (16 atoms, 80 k-points) to 40 s (64 atoms, 3 k-points, cell with vacuum) on 4 vCPUs (Intel Xeon), summing to 1.7 min.", "r²SCAN single point with band energies, 2 runs (cell with vacuum): 1.8 min (96 atoms, 10 k-points, bands at 18 k-points) and 3.6 min (160 atoms, 6 k-points, bands at 12 k-points) on 16 vCPUs (Intel Xeon).", "r²SCAN single point with band energies, 2 runs (16 atoms, bands at 1 k-point): 11 s (75 k-points) and 12 s (64 k-points) on 4 vCPUs (Intel Xeon).", "HSE06 single point with band energies (16 atoms, 64 k-points, bands at 2 k-points): 33 s on 16 vCPUs (AMD EPYC).", "HSE06 single point (64 atoms, 3 k-points, cell with vacuum): 1.9 min on 16 vCPUs (Intel Xeon).", "Together these used 13 vCPU-hours.", "These runs were for 3 cuts of its faces together."]}}